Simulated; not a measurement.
{"formula": "TiCo", "space_group": "Pm-3m", "property": "the elastic constants, and the bulk, shear and Young's moduli", "method": {"name": "small strains, starting from the crystal as relaxed in RPBE", "program": "our DFT code", "run_in": "RPBE", "as_run": ["Our DFT code strained the relaxed crystal, in RPBE."], "in_general": "The cell is strained slightly along each independent direction, its atoms are relaxed, and the elastic constants are read from the stresses, in the ground state's own method and magnetic order. The moduli are Hill's means for a dense polycrystal at 0 K. They say how a perfect crystal gives at first, and nothing of when it yields or breaks. Our DFT code, VASP or ABINIT gives the forces and stresses, and our own scripts fit the constants to them. Outside our DFT code they also relax the atoms, and they correct VASP's stress for its cutoff."}, "notes": ["Our DFT code strained the relaxed crystal, in RPBE."], "values": {"bulk_modulus_in_GPa": 154, "shear_modulus_in_GPa": 68, "Young's_modulus_in_GPa": 179}, "structure": {"cell": {"a": 3.013}, "sites": [["Ti", "1a", 0, 0, 0], ["Co", "1b", 0.5, 0.5, 0.5]], "relaxed_in": "RPBE", "starting_structure": "a calculated one from the Materials Project"}, "notes_on_the_results": {"notes": ["Elastic constants in GPa (atoms relaxed under strains of about 2%): C₁₁ = 245, C₁₂ = 108, C₄₄ = 68.3.", "A polycrystal, by Hill's mean: bulk modulus 154 GPa, shear modulus 68.4 GPa, Young's modulus 179 GPa, Poisson's ratio 0.31."]}, "run_times": {"this_calculation": ["Our DFT code, RPBE relaxation in a fixed cell for the elastic constants, 2 runs (2 atoms, 27×27×27 k-mesh, spin-polarised, 1 step): 26 to 85 s each on 16 vCPUs (Intel Xeon).", "Our DFT code, RPBE relaxation in a fixed cell for the elastic constants (2 atoms, 27×27×27 k-mesh, spin-polarised, 1 step): 27 s on 4 vCPUs (Intel Xeon).", "Together these used 31 vCPU-minutes."]}}